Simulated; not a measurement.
{"formula": "BaFeCoP2", "space_group": "I-4m2", "property": "magnetic ground state among collinear orders", "method": {"name": "r²SCAN", "program": "dft", "known_error": "On metals of V to Ni other than oxides and halides in our tests, it told rightly whether a magnet has a net moment or is an antiferromagnet in 82 of 96, made strong magnets' net moments 14% too large on average, and gave moments to 13 of 22 that have no magnetic order. Its competing phases and elements may have used any of our builds. Put on one zero, their energies agreed within 0.13 meV per atom in nine of ten, but about one magnetic run in fifty ended in another state."}, "notes": ["The moments are spins alone, and a site's is that within a sphere whose radius is about 0.4 of its atom's shortest bond.", "r²SCAN puts the magnetic metals Cr, Fe and Co too low in energy beside many of their compounds, so one that has been made can seem unstable, most of all where that element is among its competing phases.", "Plain r²SCAN's moments in the antiferromagnetic metals that we tested were about right where the measured ones are large, but 1 to 2 μB too high where those are about 2 μB or less. Plain r²SCAN also gives moments, small or large, to many metals that have no magnetic order."], "caution": "Some of these results are doubtful; see the notes after them.", "values": {"magnetic_order": "antiferromagnetic", "kind_of_order_is_decided_in_this_method": false, "net_moment_μB_per_formula_unit": 0.0, "site_moments_μB": {"Fe": [1.99, -1.99], "Co": [0.97, -0.97]}, "list_of_orders": [{"order": "the ground state's order (spins opposed in half of the Co–Fe pairs at 2.71 Å, all of the Fe–Fe pairs at 3.83 Å and all of the Co–Fe pairs at 6.24 Å)", "energy_meV_per_magnetic_atom": -45}, {"order": "spins opposed in half of the Co–Fe pairs at 2.71 Å, all of the Fe–Fe pairs at 3.83 Å and none of the Co–Fe pairs at 6.24 Å", "energy_meV_per_magnetic_atom": -45}, {"order": "spins opposed in half of the Fe–Fe pairs at 3.83 Å (1.5 μB on Fe and 0.1 μB on Co)", "energy_meV_per_magnetic_atom": -7.5}, {"order": "Co opposed to Fe (spins opposed in all of the Co–Fe pairs at 2.71 Å, none of the Fe–Fe pairs at 3.83 Å and all of the Co–Fe pairs at 6.24 Å) (1.1 μB on Fe)", "energy_meV_per_magnetic_atom": 0}]}, "structure": {"cell": {"a": 3.835, "c": 12.481}, "sites": [["Ba", "2a", 0, 0, 0], ["Fe", "2c", 0, 0.5, 0.25], ["Co", "2d", 0, 0.5, 0.75], ["P", "4e", 0, 0, 0.3417]], "relaxed_in": "r²SCAN", "starting_structure": "a calculated one from the Open Quantum Materials Database"}, "ground_state": {"method": "r²SCAN", "program": "dft", "energy_above_hull_meV_per_atom": 18}, "notes_on_the_results": {"notes": ["By their coarse meshes of k-points, the list's energies can be several meV off.", "The magnetic order is undecided, since the lowest states are too close to rank with confidence. The values are for one of them. Spins are opposed in half of the Co–Fe pairs at 2.71 Å and in all of the Co–Co pairs at 3.83 Å.", "This is the lowest state found from 14 collinear starts. The list's distances and energies, per Fe or Co atom, are from rougher runs with fewer k-points, on one structure close to the final one. With the two compared states relaxed and with the full k-points, this state lies 2.4 meV per Fe or Co atom below the state without moments. The list leaves out further states, from +3.9 up."]}}